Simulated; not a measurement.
{"step": "Hf(NH)Cl* + H* → Hf(NH)* + HCl*", "face": "HfN(100)", "about": "Part of a network of reactions for the thermal atomic layer deposition of HfN on itself. The slab was cut from the crystal at rev-vdW-DF2's lattice (a = 4.529 Å), and is 6.9 Å thick, with its lowest 50% of atoms held and Hf and N outermost. In rev-vdW-DF2 it had the lowest surface energy of 6 endings with the film's own formula, of 6 low-index faces that aren't polar, each in its smallest cell. In rev-vdW-DF2's tests of this slab with Cl, CO and an adatom, a finer k-mesh than the energies' moved an energy of adsorption by up to 0.02 eV (1.1%), a wider cell (where the site was the same) by 0.01 eV (0.6%), and more held layers by 0.07 eV (3.0%), where the percentages are of those energies' mean size. Its low work function can bring the program's warning of density in the vacuum, but 7.5 Å more vacuum moved the energies of NH₃, NH₂ and Br by at most 0.001 eV (0.1% of their binding). Vibrations are taken on a rigid slab, so by the reduced mass the stretch of a bond to one of its N, other than H's, can be a quarter or more too low.", "method": "Plane-wave PAW DFT in our DFT code. rev-vdW-DF2 made the structures and vibrations, from starts that learned potentials proposed, and r²SCAN+rVV10, optB88-vdW and RPBE are single points on those structures. optB88-vdW is close kin to rev-vdW-DF2, so their agreement shows little, and RPBE has no dispersion, so it binds large fragments too weakly. A star marks what is adsorbed. Each fragment is alone in its cell on a clean face, where a film that grows is crowded and rough. Energies are electronic, with no zero-point energy unless they say so. The slab is Hf40N40, with its lowest 40 atoms held, in a cell of 1.03 nm² by 25 Å, with a dipole correction. Its k-mesh is 2×2 shifted for structures and 3×3 for energies, which are extrapolated from a Gaussian smearing of 0.2 eV. Each energy had a search for lower electronic states. rev-vdW-DF2's also tested for a magnet, and the other methods have spin only where it found one. Wavenumbers are with the slab held still, so by the reduced mass the stretch of a bond to one of its atoms is too low, by up to about half where that atom is much the lighter. Reactants and products are each at their lowest found, and apart, from runs that aren't among those timed here. Atoms count as bonded within 1.22 times the sum of their covalent radii plus 0.1 Å, and hollows of different stacking aren't told apart.", "search": "The learned potential PET-MAD began 36 scans and 80 guesses with the bonds half made, and refined the lowest. Another learned potential climbed from 32 copies of the lowest tops. DFT tried 2 of the lowest paths, and a lower one may exist. Moves between sites and conformers are taken to be faster than the step. One calculator jumped between all these structures, which is the likely cause of any warning on its trajectory's energy.", "known_errors": ["Against 15 barriers of small molecules on Ru, Rh, Ir and NiAl, derived from measurements (three are those of functionals that match molecular beams, one of them RPBE), the mean absolute error was 0.41 eV (46% of the mean size) in rev-vdW-DF2, 0.50 (55%) in r²SCAN+rVV10, 0.35 (39%) in optB88-vdW and 0.16 (18%) in RPBE. On average rev-vdW-DF2 put the 7 from the gas 0.56 eV (77%) too low, the 5 splittings on the surface 0.29 eV (31%) too low and the 3 recombinations 0.28 eV (22%) too high. In rev-vdW-DF2, 29 differences between them of over 0.2 eV (0.87 on average) were 58% off, and 86% had the right sign. So rev-vdW-DF2 missed our pass mark (0.2 eV and 25%, with differences under 50% off and 85% right in sign). RPBE met it. Trends between faces are barely tested. No measured case had a halogen, a precursor or a large ligand, or was on Mo or a silicide.", "In all 26 whole reactions that were checked against tabulated enthalpies (of metal halides, carbonyls and RuO₄), all four methods put the way from the gaseous precursor to the film too far uphill, by a mean 1.6 to 1.9 eV a molecule (47% to 57% of the mean size). Their spread doesn't show this error, and how it's shared among the steps is unknown.", "A random 162 steps were searched again on PET-MAD alone, about three times as hard and from another seed. In rev-vdW-DF2 its top was over 0.1 eV lower (about 14% of a typical barrier) in 24, and that much higher in 11. Only 10 of the lower ones were converged saddles that lead to the products, and those were at most 0.5 eV lower.", "As a test of the program alone, VASP made r²SCAN+rVV10 single points on the same structures for 1099 steps of smaller fragments without spin. Its barriers differed from our DFT code's by a mean 0.004 eV (0.6% of their mean size), and by at most 0.03."], "outcome": "On the lowest proposed path DFT couldn't converge this step's saddle, so the barrier is only an estimate, which may be too high or too low. The top is no stationary point: DFT relaxed it with its reacting coordinates held where PET-MAD's path was highest, and with springs on any other bond within the adsorbate that was about to part. ", "in_rev-vdW-DF2": {"apart": {"Hf(NH)Cl*": "Hf to 4 Hf and 1 N; Cl to 1 Hf; N to 1 Hf", "H*": "H to 1 Hf", "Hf(NH)*": "Hf to 4 Hf and 1 N; N to 1 Hf"}, "at_the_top": {"bonds_to_the_slab_Å": {"Hf1–N(s)": [2.08], "Hf1–Hf(s)": [3.06, 3.14, 3.17, 3.19], "Cl2–Hf(s)": [2.77], "N3–Hf(s)": [2.13]}, "own_bonds_Å": {"Hf1–N3": 1.97, "N3–H4": 1.02, "Cl2–H5": 1.33}, "bader_charge_e": -0.45, "bader_charges_e": {"Hf1": 0.92, "Cl2": -0.42, "N3": -1.47, "H4": 0.35, "H5": 0.17}, "work_function_eV": {"clean": 2.87, "with_it": 3.16}, "d_band_centre_of_the_bonded_atoms_when_clean_eV": 1.44, "moment_of_the_cell_μB": 0.63, "largest_move_of_a_slab_atom_Å": 0.23, "wavenumbers_cm-1": "324i 41i 57 61 87 123 153 154 271 288 385 515 633 1969 3426"}}, "notes": ["HCl* has no energy, as it relaxed to Cl* + H*."], "doubts": ["Some of these results are doubtful; see the notes after them."], "notes_on_the_results": {"doubts": ["No minimum was found for HCl on this face, so the barrier leaves out the products. With HCl as a gas they lie 3.69 eV above the reactants in rev-vdW-DF2, and 0.69 eV above this top, so freeing it takes at least that much more."]}, "run_times": ["a search for a fragment's poses with the learned potential PET-MAD (84 atoms): 436 s on 16 vCPUs (Intel Xeon).", "a search for a step's saddles with the learned potential PET-MAD (85 atoms): 1,334 s on 16 vCPUs (Intel Xeon).", "rev-vdW-DF2 search for a saddle and its ends in our DFT code, with the learned potential PET-MAD choosing the steps, 2 runs (85 atoms): 2,990 to 4,543 s each on 16 vCPUs (AMD EPYC, Intel Xeon).", "rev-vdW-DF2 relaxation of a slab in our DFT code (80 atoms): 41 s on 16 vCPUs (AMD EPYC).", "rev-vdW-DF2 single point on a slab in our DFT code, with a search for lower electronic states, 3 runs (80 to 85 atoms): 50 to 1,686 s each on 16 vCPUs (AMD EPYC, Intel Xeon).", "r²SCAN+rVV10 single point on a slab in our DFT code, with a search for lower electronic states, 2 runs (80 to 85 atoms): 185 to 1,482 s each on 16 vCPUs (AMD EPYC, Intel Xeon).", "optB88-vdW single point on a slab in our DFT code, with a search for lower electronic states, 2 runs (80 to 85 atoms): 68 to 804 s each on 16 vCPUs (AMD EPYC).", "RPBE single point on a slab in our DFT code, with a search for lower electronic states, 2 runs (80 to 85 atoms): 60 to 1,404 s each on 16 vCPUs (AMD EPYC, Intel Xeon).", "searches for saddles and their ends with a learned potential, and not DFT (85 atoms): 37 s on one shared H100.", "rev-vdW-DF2 force constants of an adsorbate by finite differences in our DFT code (85 atoms): 1,901 s on 16 vCPUs (Intel Xeon)."]}